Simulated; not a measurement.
{"subject": "CdTe with I on 1.56% of the Te sites (2.3×10²⁰ cm⁻³)", "series": ["Dopants on 1.56% of the Te sites of CdTe (2.3×10²⁰ cm⁻³)", "I on Te in CdTe"], "host": {"name": "CdTe", "space_group": "F-43m", "conventional_vectors_ang": {"a": [6.517, 0.0, 0.0], "b": [0.0, 6.517, 0.0], "c": [0.0, 0.0, 6.517]}, "about": "Its lattice was relaxed beforehand in our DFT code, with r²SCAN+rVV10.", "conduction_edge_at": "Γ", "valence_edge_at": "Γ"}, "cell": {"about": "One neutral dopant in a periodic cell with the undoped lattice, so the dopants form an ordered array, all of them substitutional, with no pairs, clusters or compensating defects. It doesn't show whether so much can be dissolved, or how much of it would be active in a real sample. In particular, one neutral dopant can't form a negative DX centre by taking another's electron.", "formula": "Cd64Te63I", "nearest_dopants_apart_ang": 18.4, "vectors_ang": [[0.0, 13.034, 13.034], [13.034, 0.0, 13.034], [13.034, 13.034, 0.0]]}, "structure": {"method": "r²SCAN in VASP 6.6.1 (our patched build), on a k-mesh of 3×3×3, through Γ, with our own optimiser. PBEsol first relaxed 6 starts with no symmetry in a cell of 64 atoms: the dopant on its site, with its neighbours moved out or in, with a bond broken in either of two ways, and shaken. r²SCAN then relaxed the lowest few there, each with the symmetry that it nearly had, and the best once more with no symmetry and a bond stretched. The lowest, and up to three others that might be lower at this concentration, were then relaxed in this cell. A form with less symmetry is taken only if it's lower by about 0.03 eV. In r²SCAN, a dopant whose valence differs from the replaced atom's began with a moment, and unless one is given lost it, or was lower without it. A hybrid's own relaxation, which wasn't run, might trap a carrier that this leaves free.", "site": "Te site, beside 4 Cd", "point_group": "-43m", "keeps_the_site's_symmetry": true, "dopant's_move_ang": 0.0, "bonds_ang": ["Cd 3.061", "Cd 3.061", "Cd 3.061", "Cd 3.061"], "the_replaced_atom's_bonds_ang": ["Cd 2.822", "Cd 2.822", "Cd 2.822", "Cd 2.822"], "atoms_near_the_dopant_ang": ["I 0.000 0.000 0.000", "Cd -1.767 1.767 1.767", "Cd 1.767 -1.767 1.767", "Cd -1.767 -1.767 -1.767", "Cd 1.767 1.767 -1.767"]}, "lattice_strain": {"method": "r²SCAN in VASP 6.6.1 (our patched build): the doped cell's stress, less the undoped cell's and corrected for the plane waves' cutoff and the forces left on its atoms, over the host's stiffness. This is the strain that would free the cell, to first order, averaged over the dopant's orientations. It includes the free carriers' own effect. The bands below are at the undoped lattice, and the gap's further change is the undoped host's under this strain, in r²SCAN.", "known_error": "Against measured lattices, for 17 dopants in Si, Ge, diamond, GaAs, GaSb and two oxides, the median error in the strain over the dopants' density was 0.25 Å³, or 9%, with every sign right, which passed our check. In those oxides, Nb's in SrTiO₃ was 1% too large, and Sn's in In₂O₃ 37% too small. It has no layered host.", "mean_linear_strain_percent": 0.179, "linear_strain_over_the_dopants'_density_ang3": 7.94, "gap's_further_change_eV": -0.017}, "bands": {"method": "Each method is a self-consistent run in VASP 6.6.1 (our patched build) on the structure above, with a Gaussian smearing of 0.08 eV and no spin–orbit coupling. Our own script unfolds its orbitals by projecting them on the host's Bloch states. A doped cell's band edge is where most of the weight of the host's edge state has gone, so the dopant's own states may lie in the gap beyond it. Where the dopant splits degenerate states, an edge or valley is the mean of those that fold onto one k-point of the cell. Changes are from the same cell with no dopant, and an edge's own shift is against the mean potential at the cores of the host's atoms beyond the dopant's neighbours. A share on an atom is that of the weight within all the atoms' spheres. Carriers count as free where over half of their orbital (or 35%, if that gives a whole number of them) lies on the host's few states nearest the edge, or nearly all on its nearest dozen, and the edge itself holds some. Two filled orbitals that share one such state evenly count as one. The plane waves reach 330 eV, with the PAW files Cd_GW, I_GW and Te_GW. The undoped host's Fermi surface for that many carriers comes from fine k-meshes of its primitive cell, in the same method, at 0 K, and gives the rigid bands' values. The unfolded band's shift and slope at 2 pairs of k-points then give the values with the dopant, and those with the same carriers in a uniform background in its place. Those points lie away from the array's Bragg planes, on HSE06's surface for the nearest of 0.5, 1, 2 or 3 carriers in the cell. An ordered array also slows an orbital just by mixing in the host's states that it folds nearby, as a random alloy wouldn't. So the slope is divided by that which the same mixture of up to 14 of the nearest would have in the rigid bands. The Fermi level and the edges keep the array's repulsion between those states, except among nearly level ones, whose mean is taken. The optical mass is ne²/ε₀ωp², with ωp unscreened, so a measured plasma edge lies lower by about √ε∞. It has no enhancement by phonons. None of these functionals has the carriers' dynamical screening, which narrows a real doped crystal's gap, and only the hybrid has part of their exchange. The absorption edge is the lowest vertical transition that the carriers don't block, whether or not it's allowed, with no excitons or band tails. The band that holds no carriers is taken to shift as its edge does. The array folds host states near the conduction edge onto each other, and the dopant's self-consistent potential mixes them. The scattering potential is the root-mean-square matrix element between those that first become nearly level, about 0.82 eV from the edge and 0.42 Å⁻¹ apart, times the cell's volume. Where a second band is nearly level at the same wavevector, the mean includes the element with it too, which may be zero by symmetry. In the Born approximation the rate of scattering between them goes as its square. It isn't a mobility, and says nothing of scattering between other states. It's left out where the dopant mixes them strongly with further levels.", "known_error": "The masses missed our check against measured plasma energies: for 10 pairs of host and dopant, HSE06's median error was 32%, and the meta-GGAs' 19 to 34%. In HSE06, Mo in In₂O₃ got no mass, and counts as a miss. P in Ge was within 1%, Sn in In₂O₃ about 10% too light, C in GaAs 45% too heavy, and Nb in SrTiO₃ 65% too light. Two labs' masses for Al in ZnO themselves differ by a factor of 1.8. The rise of the absorption edge, or of the Fermi level over the valence edge, missed our check: for 10 donors in oxides and GaN, HSE06's was always above the measured one, by a median of 0.24 eV, or 82%, and the meta-GGAs' by 0.23 to 0.29 eV. It had the right order in 39 of the 41 pairs of one lab's samples that differ by over 0.05 eV. The gap's narrowing by carriers missed our check: for Si in β-Ga₂O₃ and Zn in GaAs, HSE06 gave only about 12% of that inferred from measurements, and the meta-GGAs about 5%. In our tests on F in ZnO and Al in Si, a cutoff of 620 eV with finer grids moved the meta-GGAs' change of gap, Fermi level and mass by at most 1%. For Al in 54 atoms of Si, a finer k-mesh moved HSE06's by 3%, 1% and under 1%. The array's shape matters. For 147 dopants in two shapes of cell, scaled to one concentration, r²SCAN's change of gap differed by a median of 0.012 eV (28% of it), and for one in ten by over 0.04 eV, or more than its own size. Between two shapes of cell, for 120 donors and acceptors in r²SCAN, the dopant's effect on the Fermi level differed by a median of 0.006 eV (2% of its depth), and for one in ten by over 0.04 eV (9%). Its effect on the mass differed by under 4% of the mass for nine in ten.", "r²SCAN, a meta-GGA": {"k_mesh": "3×3×3, through Γ", "spin": "It was run without spin.", "outcome": "Each dopant gives 1 free electron to the host's conduction band, or 2.3×10²⁰ cm⁻³.", "undoped_gap_eV": 1.208, "gap_change_eV": -0.007, "conduction_edge": {"shift_eV": -0.029, "weight_kept_percent": 100, "on_the_dopant_percent": 0.5}, "valence_edge": {"shift_eV": -0.022, "weight_kept_percent": 97, "on_the_dopant_percent": 0.2}, "free_electrons": {"with_the_dopant": {"fermi_level_above_the_conduction_edge_eV": 0.769, "fermi_level_above_the_valence_edge_eV": 1.97, "absorption_edge's_rise_eV": 0.816, "optical_mass_in_electron_masses": 0.276, "unscreened_plasma_energy_eV": 1.06}, "undoped_in_a_uniform_background": {"gap_change_eV": -0.005, "fermi_level_above_the_conduction_edge_eV": 0.779, "absorption_edge's_rise_eV": 0.828, "optical_mass_in_electron_masses": 0.273, "unscreened_plasma_energy_eV": 1.07}, "undoped_with_rigid_bands": {"fermi_level_above_the_conduction_edge_eV": 0.777, "absorption_edge's_rise_eV": 0.832, "optical_mass_in_electron_masses": 0.274, "unscreened_plasma_energy_eV": 1.07, "states_at_the_fermi_level_per_eV_cm3": 7.1e+20}, "rigid_bands'_change_with_spin_orbit_coupling": {"fermi_level's_depth_eV": 0.012, "optical_mass_percent": 1}}, "band_at_the_fermi_surface": {"slope_over_the_undoped_band's": 0.99, "at_each_pair_of_k_points": [0.99, 0.99], "with_only_the_seven_nearest_put_down_to_the_array": 0.99, "with_the_array's_own_slowing": 0.99, "weight_kept_percent": 98, "on_the_dopant_percent": 0.9, "mostly_in_its_shell": "s", "on_the_replaced_atom_when_undoped_percent": 0.9}, "scattering_potential_for_electrons_eV_ang3": 68.0}, "TASK, a meta-GGA made for band gaps": {"k_mesh": "3×3×3, through Γ", "spin": "It was run without spin.", "outcome": "Each dopant gives 1 free electron to the host's conduction band, or 2.3×10²⁰ cm⁻³.", "undoped_gap_eV": 1.981, "gap_change_eV": -0.015, "conduction_edge": {"shift_eV": -0.037, "weight_kept_percent": 100, "on_the_dopant_percent": 0.5}, "valence_edge": {"shift_eV": -0.022, "weight_kept_percent": 97, "on_the_dopant_percent": 0.2}, "free_electrons": {"with_the_dopant": {"fermi_level_above_the_conduction_edge_eV": 0.655, "fermi_level_above_the_valence_edge_eV": 2.621, "absorption_edge's_rise_eV": 0.697, "optical_mass_in_electron_masses": 0.299, "unscreened_plasma_energy_eV": 1.02}, "undoped_in_a_uniform_background": {"gap_change_eV": -0.016, "fermi_level_above_the_conduction_edge_eV": 0.665, "absorption_edge's_rise_eV": 0.705, "optical_mass_in_electron_masses": 0.295, "unscreened_plasma_energy_eV": 1.03}, "undoped_with_rigid_bands": {"fermi_level_above_the_conduction_edge_eV": 0.662, "absorption_edge's_rise_eV": 0.718, "optical_mass_in_electron_masses": 0.296, "unscreened_plasma_energy_eV": 1.02, "states_at_the_fermi_level_per_eV_cm3": 7.6e+20}}, "band_at_the_fermi_surface": {"slope_over_the_undoped_band's": 0.99, "at_each_pair_of_k_points": [0.99, 0.99], "with_only_the_seven_nearest_put_down_to_the_array": 0.99, "with_the_array's_own_slowing": 0.99, "weight_kept_percent": 98, "on_the_dopant_percent": 0.7, "mostly_in_its_shell": "s", "on_the_replaced_atom_when_undoped_percent": 0.8}, "scattering_potential_for_electrons_eV_ang3": 71.0}, "LAK, a meta-GGA made for gaps and bonding": {"k_mesh": "3×3×3, through Γ", "spin": "It was run without spin.", "outcome": "Each dopant gives 1 free electron to the host's conduction band, or 2.3×10²⁰ cm⁻³.", "undoped_gap_eV": 1.41, "gap_change_eV": -0.008, "conduction_edge": {"shift_eV": -0.029, "weight_kept_percent": 99, "on_the_dopant_percent": 0.6}, "valence_edge": {"shift_eV": -0.021, "weight_kept_percent": 97, "on_the_dopant_percent": 0.2}, "free_electrons": {"with_the_dopant": {"fermi_level_above_the_conduction_edge_eV": 0.737, "fermi_level_above_the_valence_edge_eV": 2.139, "absorption_edge's_rise_eV": 0.784, "optical_mass_in_electron_masses": 0.277, "unscreened_plasma_energy_eV": 1.06}, "undoped_in_a_uniform_background": {"gap_change_eV": -0.002, "fermi_level_above_the_conduction_edge_eV": 0.747, "absorption_edge's_rise_eV": 0.8, "optical_mass_in_electron_masses": 0.275, "unscreened_plasma_energy_eV": 1.06}, "undoped_with_rigid_bands": {"fermi_level_above_the_conduction_edge_eV": 0.747, "absorption_edge's_rise_eV": 0.801, "optical_mass_in_electron_masses": 0.275, "unscreened_plasma_energy_eV": 1.06, "states_at_the_fermi_level_per_eV_cm3": 7.1e+20}}, "band_at_the_fermi_surface": {"slope_over_the_undoped_band's": 0.99, "at_each_pair_of_k_points": [0.99, 0.99], "with_only_the_seven_nearest_put_down_to_the_array": 0.99, "with_the_array's_own_slowing": 0.98, "weight_kept_percent": 98, "on_the_dopant_percent": 1.0, "mostly_in_its_shell": "s", "on_the_replaced_atom_when_undoped_percent": 0.9}, "scattering_potential_for_electrons_eV_ang3": 76.0}, "no_result": {"HSE06": "It wasn't run in this cell."}, "agreement": "The methods agree on the number of free carriers. At the undoped lattice the gap changes by no more than 0.01 eV in r²SCAN and LAK, and narrows in TASK. Against the rigid bands', the optical mass changes by no more than 8% in r²SCAN, TASK and LAK."}, "run_times": ["PBEsol relaxation of a doped cell in VASP, 6 runs (64 atoms): 595 to 1,040 s each on 8 vCPUs (Intel Xeon).", "r²SCAN relaxation of a doped cell in VASP, 3 runs (64 to 128 atoms): 637 to 2,662 s each on 32 vCPUs (AMD EPYC, Intel Xeon).", "r²SCAN bands of the doped cell in VASP (128 atoms): 3,182 s on 32 vCPUs (Intel Xeon).", "r²SCAN bands of the undoped cell in VASP (128 atoms): 3,912 s on 32 vCPUs (AMD EPYC).", "r²SCAN bands of the undoped cell with carriers in a uniform background in VASP (128 atoms): 4,687 s on 32 vCPUs (AMD EPYC).", "TASK bands of the doped cell in VASP (128 atoms): 2,538 s on 32 vCPUs (AMD EPYC).", "TASK bands of the undoped cell in VASP (128 atoms): 3,342 s on 32 vCPUs (AMD EPYC).", "TASK bands of the undoped cell with carriers in a uniform background in VASP (128 atoms): 3,345 s on 32 vCPUs (AMD EPYC).", "LAK bands of the doped cell in VASP (128 atoms): 3,648 s on 32 vCPUs (Intel Xeon).", "LAK bands of the undoped cell in VASP (128 atoms): 12,432 s on 32 vCPUs (AMD EPYC).", "LAK bands of the undoped cell with carriers in a uniform background in VASP (128 atoms): 4,295 s on 32 vCPUs (AMD EPYC).", "r²SCAN stress of the doped cell in VASP (128 atoms): 3,846 s on 32 vCPUs (AMD EPYC).", "r²SCAN stress of the undoped cell in VASP (128 atoms): 3,482 s on 32 vCPUs (AMD EPYC)."]}